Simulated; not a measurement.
{"formula": "Cr2IrN", "space_group": "R3m", "property": "orbital make-up of the electronic states", "method": {"name": "r²SCAN, with Löwdin's projections of the states", "program": "our DFT code", "known_error": "In our tests on 61 crystals, our DFT code and VASP agreed within 0.05 eV on a centre and 1 point on a share nine times in ten, but another choice of orbitals often changes a share by 10 to 60% of itself, and typically moves a centre by 0.1 eV, or by 0.3 for an early metal's d and 0.7 for a metal's p."}, "notes": ["Our DFT code projects the states on free atoms' orbitals, made orthogonal by Löwdin's method, and our own script averages over energy, so counts and shares are approximate.", "A shell's centre is the mean energy of the middle 80% of its filled states, over all its element's atoms, and its marks are the means around their 10% and 90% points. Its count includes its share of the bonds, so a formally empty shell has one too.", "What a shell has below the lowest energy that is counted, as in the 2s bands of N, O and F, is left out, so its count can be short.", "Energies are from the Fermi level, and states are counted down to −12 eV. A shell may have gaps between its marks, so its centre is a mean and needn't be a level. Weight in a distant band can pull a mark far out, and the centre too.", "Densities of states are of both spins, and are converged to about 5%, except beside narrow peaks and in dips. Those at the Fermi level are averaged over about 0.1 eV, so beside a steep edge they take in its tail.", "The rest of the states lies in shells that aren't named, such as most elements' outer s, or in no orbital, as between the atoms. Most metals' empty p shells aren't projected on, so their neighbours' counts and shares take in part of that weight.", "These states are calculated without spin–orbit coupling, which would split Ir 5d.", "The remaining notes are on the crystal's structure and ground state.", "r²SCAN can give a metal moments that are too large, or that the real one lacks, and can choose the wrong order."], "caution": "The crystal's structure or ground state is in some doubt; see the notes after the results.", "values": {"filled_shells": {"Cr 3d": {"electrons_per_atom": 4.8, "centre_eV": -2.74, "lower_mark_eV": -6.3, "upper_mark_eV": -0.7}, "Ir 5d": {"electrons_per_atom": 7.9, "centre_eV": -3.59, "lower_mark_eV": -5.8, "upper_mark_eV": -1.1}, "N 2p": {"electrons_per_atom": 4.2, "centre_eV": -5.76, "lower_mark_eV": -7.6, "upper_mark_eV": -2.5}}, "states_at_the_fermi_level_per_eV_per_atom": 0.45, "mean_states_per_eV_per_atom_in_ranges_from_the_fermi_level": {"−1.5 to 0 eV": 0.8, "−0.3 to 0 eV": 0.42, "0 to 0.3 eV": 0.61, "0 to 1.5 eV": 0.66}, "shares_at_the_fermi_level_percent": {"Cr 3d": 60, "Ir 5d": 28, "N 2p": 6, "the rest": 7}, "states_at_the_fermi_level_per_eV_per_atom_of_its_element": {"Cr 3d": 0.54, "Ir 5d": 0.51, "N 2p": 0.1}}, "structure": {"cell": {"a": 2.767, "c": 20.135}, "sites": [["Cr", "3a", 0, 0, 0], ["Cr", "3a", 0, 0, 0.2121], ["Ir", "3a", 0, 0, 0.4405], ["N", "3a", 0, 0, 0.6048]], "relaxed_in": "r²SCAN", "starting_structure": "a calculated one from the Alexandria database"}, "ground_state": {"method": "r²SCAN", "program": "our DFT code", "energy_above_hull_meV_per_atom": 110, "magnetic_order": "antiferromagnetic"}, "notes_on_the_results": {"notes": ["Within 1.5 eV of the Fermi level the density of states, per eV and atom and averaged over about 0.1 eV, is highest (1.14) at −1.20 eV. It stays above half of that from −2.78 to −0.28 eV, which reaches beyond those 1.5 eV. Within 1.5 eV of the Fermi level it is lowest (0.38) at −0.15 eV.", "The remaining notes are on the crystal's structure and ground state.", "In its magnetic order, a distortion strains the crystal by up to 0.6% and shifts atoms by up to 0.08 Å, which is averaged out in the structure that is given."]}, "run_times": {"this_property": ["Our DFT code, r²SCAN single point with density of states (16 atoms, 392 k-points, 2,366-point k-mesh for the density of states, spin-polarised): 5.0 min on 16 vCPUs (AMD EPYC)."]}}